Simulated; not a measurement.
{"material": "amorphous As₂₆Se₆₉S₅", "nominal_atomic_percent": {"As": 26.0, "S": 5.0, "Se": 69.0}, "how_its_cells_were_made": "A learned potential (a NEP) cooled 6 melts of about 100 atoms (starting temperature 1200 K) at 0.7 K/ps, under 0.3 GPa, and another, PET-MAD, annealed them. VASP, in r²SCAN+rVV10 without spin, then relaxed each glass's atoms and volume at 0 K. The melts were cooled under a load, which was chosen to bring six trial glasses near their measured densities. So fast a quench leaves more disorder than a real glass has, and the composition may really crystallise or unmix.", "cell": "Number 6 of 6. One cell's values scatter about the glass's.", "atoms_in_the_cell": {"As": 26, "S": 5, "Se": 69}, "structure": {"method": "A learned potential's quench, last relaxed in r²SCAN+rVV10 by our DFT code.", "cubic_cell_side_angstrom": 14.388, "positions_angstrom": {"As": [[11.16, 8.09, 8.08], [0.12, 13.36, 1.23], [12.9, 13.19, 8.8], [0.54, 5.07, 13.23], [12.88, 14.23, 5.72], [14.38, 7.58, 9.82], [9.1, 10.92, 3.5], [5.34, 3.71, 5.16], [3.23, 14.11, 0.12], [8.44, 5.19, 14.12], [0.54, 4.95, 7.94], [2.58, 1.93, 11.58], [9.87, 14.34, 3.85], [7.34, 1.78, 12.91], [7.06, 11.0, 0.49], [8.02, 1.52, 1.8], [7.07, 1.41, 7.47], [13.94, 3.0, 5.47], [8.11, 7.67, 11.26], [7.61, 7.67, 3.97], [4.27, 5.14, 12.23], [8.41, 4.59, 3.62], [3.64, 11.05, 1.74], [11.3, 8.59, 11.3], [11.11, 6.94, 4.54], [1.66, 13.11, 10.78]], "S": [[13.65, 0.65, 7.72], [7.35, 2.82, 4.53], [7.73, 7.01, 8.0], [4.21, 9.18, 0.59], [1.55, 11.82, 6.11]], "Se": [[5.63, 12.52, 1.67], [12.23, 12.13, 6.73], [7.87, 11.24, 11.14], [5.01, 12.45, 5.7], [8.55, 12.73, 5.03], [0.02, 8.46, 4.67], [2.95, 7.17, 6.88], [9.1, 11.98, 1.32], [10.79, 1.17, 5.7], [1.69, 3.32, 6.58], [9.75, 3.21, 2.19], [12.94, 12.35, 12.11], [9.78, 14.02, 11.19], [0.95, 2.79, 2.38], [1.54, 6.64, 5.1], [14.32, 3.88, 10.03], [14.1, 4.42, 3.55], [4.19, 0.26, 12.33], [13.64, 9.0, 11.63], [8.72, 2.38, 8.92], [9.16, 0.81, 14.19], [10.0, 0.39, 8.95], [3.46, 10.73, 6.23], [13.51, 8.54, 7.8], [9.68, 7.59, 2.69], [1.73, 13.73, 3.03], [3.8, 11.86, 10.46], [11.79, 12.91, 3.26], [10.66, 10.06, 9.38], [4.3, 14.13, 7.16], [12.85, 5.72, 10.23], [3.16, 9.81, 9.59], [1.99, 0.8, 9.53], [10.71, 5.91, 13.53], [10.5, 9.84, 13.22], [2.75, 6.44, 10.88], [6.9, 9.94, 3.61], [12.79, 4.61, 6.87], [4.06, 1.79, 4.4], [12.59, 0.3, 1.88], [9.88, 5.06, 5.47], [7.26, 7.2, 13.45], [6.75, 12.33, 12.88], [5.08, 7.43, 5.77], [0.98, 0.62, 14.12], [5.84, 14.3, 8.92], [4.11, 3.44, 10.5], [6.22, 2.57, 0.51], [6.3, 8.58, 7.4], [0.97, 6.4, 0.76], [11.53, 3.8, 12.85], [2.73, 4.24, 13.9], [10.44, 8.87, 5.92], [3.27, 3.06, 2.55], [2.74, 8.65, 11.69], [8.19, 3.9, 12.09], [0.12, 9.15, 2.42], [2.59, 11.81, 14.1], [11.87, 0.05, 12.25], [5.61, 3.35, 7.51], [6.14, 6.55, 2.32], [0.52, 11.84, 9.11], [12.4, 11.0, 13.95], [13.29, 7.52, 1.25], [6.51, 9.37, 10.7], [13.37, 3.42, 14.24], [4.12, 7.7, 2.25], [7.03, 6.0, 9.83], [0.86, 11.73, 4.04]]}}, "density": {"method": "The volume that VASP's r²SCAN+rVV10 gave after the learned potential's quench.", "known_error": "It was about 4% under the measured density in 32 chalcogenide glasses and films.", "g_per_cm3": 4.21}, "thermal_conductivity": {"method": "Calculated by the harmonic theory of Allen and Feldman, in r²SCAN+rVV10 without spin, by our plane-wave PAW DFT code. That relaxed the cell's atoms again at its volume, to 0.003 eV/Å, and found its force constants by perturbation theory, at 300 eV and Γ. They were interpolated to 4×4×4 wavevectors, with the long-ranged forces of the Born charges. A mode's diffusivity sums its couplings to the others by the heat flux, and we gave that sum's delta function a Gaussian's standard deviation of 0.37 meV, which is four spacings of the lower half of the modes. The modes have Bose–Einstein statistics, and the structure is frozen at every temperature. Anharmonicity, the long free paths of sound waves, any electrons' heat and a film's interfaces are left out.", "known_error": "It usually reads low, and it failed its check on changes. For about 35 chalcogenide glasses and films at room temperature, it gave a median of about 0.75 of the measured value, and 0.6 to 1.15 for eight in ten. Most bulk selenides read about 0.7, as did Ge₂Sb₂Te₅, the best-measured film, while one laboratory's films and two Te-rich glasses mostly read high. It followed the changes among bulk Ge–Ga–Se glasses, but among like tellurides it did worse than assuming none. Other temperatures are unchecked, and many such glasses soften or crystallise below 600 K.", "at_300_k_w_per_m_k": 0.145, "along_x_y_and_z_at_300_k_w_per_m_k": [0.141, 0.139, 0.156], "by_temperature_w_per_m_k": {"100 K": 0.132, "150 K": 0.139, "200 K": 0.143, "250 K": 0.144, "300 K": 0.145, "400 K": 0.146, "500 K": 0.147, "600 K": 0.147}}, "dielectric_response": {"method": "Perturbation theory in r²SCAN+rVV10 by our DFT code, on one shifted k-point, with the ions' part from the harmonic modes at Γ. One soft mode can dominate that part in a cell.", "known_error": "These weren't checked against measurements, and defect levels in a quenched cell's gap can inflate them. In 99 chalcogenide cells the electronic constant was a median 6% above that of a method in VASP, and the static one 9%.", "electronic_dielectric_constant": 7.57, "static_dielectric_constant": 9.33, "mean_born_charges_e": {"As": 1.77, "S": -0.75, "Se": -0.61}}, "run_times": ["r²SCAN+rVV10 relaxation, perturbation theory with a field and Allen–Feldman sums in our DFT code (100 atoms): 1,041 s on 16 vCPUs (AMD EPYC)."]}